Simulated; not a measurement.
{"formula": "CsH2PO4", "space_group": "P2_1/m", "property": "the elastic constants, and the bulk, shear and Young's moduli", "method": {"name": "small strains, starting from the crystal as relaxed in RPBE", "program": "our DFT code", "run_in": "RPBE", "as_run": ["Our DFT code strained the relaxed crystal, in RPBE."], "in_general": "The cell is strained slightly along each independent direction, its atoms are relaxed, and the elastic constants are read from the stresses, in the ground state's own method and magnetic order. The moduli are Hill's means for a dense polycrystal at 0 K. They say how a perfect crystal gives at first, and nothing of when it yields or breaks. Our DFT code, VASP or ABINIT gives the forces and stresses, and our own scripts fit the constants to them. Outside our DFT code they also relax the atoms, and they correct VASP's stress for its cutoff.", "caveats": ["In the real crystal, the H of each of the shortest hydrogen bonds lies in one of two places at random. Here it lies midway between them."]}, "notes": ["Our DFT code strained the relaxed crystal, in RPBE."], "caution": "Some of these results are doubtful; see the notes after them.", "values": {"bulk_modulus_in_GPa": null, "shear_modulus_in_GPa": null, "Young's_modulus_in_GPa": null}, "structure": {"cell": {"a": 5.094, "b": 6.706, "c": 8.34, "beta": 109.01}, "sites": [["Cs", "2e", 0.441, 0.25, 0.7284], ["H", "2a", 0, 0, 0], ["H", "2e", 0.6858, 0.25, 0.33], ["P", "2e", 0.0335, 0.25, 0.2206], ["O", "2e", 0.3457, 0.25, 0.3099], ["O", "2e", 0.8936, 0.25, 0.3695], ["O", "4f", 0.0803, 0.5574, 0.8862]], "relaxed_in": "RPBE", "starting_structure": "a calculated one from the Materials Project"}, "notes_on_the_results": {"notes": ["Stiffness: a strain of about 1% moves atoms by up to 0.33 Å, too far for the stresses to be taken as linear in it, so there are no reliable elastic constants. The crystal is very soft along that motion, or unstable. Atoms of the site O3 move furthest, one of them roughly along [1−11], under the strain ε₂ = +1%, ε₄ = −1.5% (x along a and y in the plane of a and b).", "A linear fit to the stresses all the same gives, in GPa, C₁₁ = 49.4, C₁₂ = 6.5, C₁₃ = 7.3, C₂₂ = 17.2, C₂₃ = 11.1, C₃₃ = 22.7, C₄₄ = 0.8, C₅₅ = 3.7, C₆₆ = 1.1, C₁₅ = 1.9, C₂₅ = −2.1, C₃₅ = 1.2, C₄₆ = −8.0 (atoms relaxed under strains of about 1%, x along a and y in the plane of a and b). By those the crystal would be mechanically unstable. These numbers may be far off, and don't count as results."]}, "run_times": {"this_calculation": ["Our DFT code, RPBE relaxation in a fixed cell for the elastic constants, 8 runs (16 atoms, 72 k-points): from 7 s (6 steps) to 14 s (10 steps) on 16 vCPUs, summing to 97 s."]}}